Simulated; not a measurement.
{"material": "amorphous Ti₆₇Si₂₁Hf₁₂ oxide", "nominal_atomic_percent": {"Hf": 4.0, "O": 66.67, "Si": 7.0, "Ti": 22.33}, "how_its_cells_were_made": "The learned potential PET-MAD-S 1.6 cooled 6 melts of about 100 atoms (starting temperature 2800 to 3300 K) at 62 to 72 K/ps, with its pressure corrected to DFT's, to 45% of their starting temperature, and then to 300 K in a few ps. VASP, in r²SCAN+rVV10 without spin, then relaxed each glass's atoms and volume at 0 K. Springs kept the hot anions from pairing. So fast a quench leaves more disorder than a real glass has, and the composition may really crystallise or unmix.", "cell": "Number 4 of 6. One cell's values scatter about the glass's.", "atoms_in_the_cell": {"Hf": 4, "O": 66, "Si": 7, "Ti": 22}, "structure": {"method": "A learned potential's quench, last relaxed in r²SCAN+rVV10 by our DFT code.", "cubic_cell_side_angstrom": 10.796, "positions_angstrom": {"Hf": [[10.07, 8.76, 3.5], [9.19, 1.47, 9.0], [7.29, 9.25, 5.54], [4.12, 6.91, 1.89]], "O": [[2.67, 0.52, 1.58], [1.37, 6.12, 6.03], [1.26, 5.4, 3.49], [3.68, 4.06, 4.82], [4.7, 0.04, 10.7], [0.92, 8.2, 9.26], [4.14, 4.92, 2.21], [0.34, 4.65, 0.6], [3.62, 8.83, 5.76], [2.34, 5.82, 9.07], [6.57, 9.12, 9.69], [10.3, 7.78, 7.15], [6.36, 7.99, 6.7], [8.17, 2.93, 2.1], [0.23, 1.69, 2.06], [4.05, 4.24, 7.76], [6.25, 9.99, 1.98], [2.99, 3.57, 10.11], [0.15, 0.95, 4.54], [0.4, 3.52, 5.12], [9.68, 1.86, 6.84], [2.7, 0.0, 4.61], [2.09, 10.5, 7.42], [8.4, 3.99, 4.61], [4.64, 1.95, 8.86], [6.03, 3.15, 3.82], [4.03, 6.14, 6.06], [0.93, 8.51, 4.98], [5.78, 10.03, 4.57], [4.75, 1.13, 3.36], [1.51, 3.59, 7.83], [5.93, 7.37, 2.41], [0.45, 10.19, 0.36], [1.15, 9.63, 2.87], [7.89, 8.5, 3.63], [7.27, 1.41, 8.82], [10.45, 0.0, 8.59], [2.75, 9.36, 10.24], [10.12, 6.04, 9.13], [6.4, 5.4, 5.84], [9.28, 9.77, 5.36], [7.88, 1.49, 4.26], [4.58, 2.22, 1.2], [2.54, 2.65, 3.12], [7.97, 8.34, 0.97], [8.49, 4.67, 10.72], [7.13, 0.3, 6.37], [9.94, 6.84, 4.73], [3.64, 9.16, 2.33], [9.68, 2.12, 0.04], [3.16, 7.14, 3.76], [9.02, 8.38, 9.33], [9.6, 3.51, 8.63], [9.65, 4.91, 6.45], [4.63, 1.37, 6.07], [4.83, 10.31, 7.88], [6.42, 3.06, 6.73], [7.7, 5.22, 8.23], [8.6, 10.66, 10.56], [2.06, 1.07, 9.73], [9.79, 4.9, 2.64], [10.43, 7.47, 2.06], [9.37, 10.37, 2.52], [2.1, 7.05, 0.99], [3.88, 7.94, 8.44], [4.38, 7.58, 10.77]], "Si": [[0.27, 7.29, 5.84], [7.0, 8.56, 2.25], [10.29, 7.6, 8.76], [2.7, 4.28, 8.69], [7.63, 2.99, 3.58], [8.04, 9.14, 10.36], [8.96, 4.92, 9.2]], "Ti": [[2.63, 7.36, 9.93], [3.5, 10.62, 6.42], [1.29, 10.37, 9.13], [10.18, 4.89, 4.44], [0.57, 5.94, 1.82], [9.41, 0.81, 5.31], [1.53, 1.2, 3.18], [9.93, 0.47, 1.1], [2.04, 9.67, 1.18], [5.95, 1.03, 4.79], [4.8, 9.34, 9.59], [10.75, 3.48, 6.9], [4.71, 0.15, 1.81], [2.64, 5.63, 4.73], [3.61, 1.88, 10.34], [5.88, 1.31, 7.75], [4.89, 4.3, 6.18], [4.59, 7.66, 6.82], [2.6, 9.05, 4.06], [7.69, 4.46, 6.54], [9.55, 3.74, 1.06], [4.28, 3.19, 2.78]]}}, "density": {"method": "The volume that VASP's r²SCAN+rVV10 gave after the learned potential's quench.", "known_error": "It was 4% from the measured density (root mean square) in 45 oxide glasses and dense films.", "g_per_cm3": 3.99}, "thermal_conductivity": {"method": "Calculated by the harmonic theory of Allen and Feldman, in r²SCAN+rVV10 without spin, by our plane-wave PAW DFT code. That relaxed the cell's atoms again at its volume, to 0.003 eV/Å, and found its force constants by perturbation theory, at 500 eV and Γ. They were interpolated to 4×4×4 wavevectors, with the long-ranged forces of the Born charges. A mode's diffusivity sums its couplings to the others by the heat flux, and we gave that sum's delta function a Gaussian's standard deviation of 1.3 meV, which is four spacings of the lower half of the modes. The modes have Bose–Einstein statistics, and the structure is frozen at every temperature. Anharmonicity, the long free paths of sound waves, any electrons' heat and a film's interfaces are left out.", "known_error": "It usually reads low, and it failed its check on films. For about 55 bulk oxide glasses at room temperature, it gave a median 0.8 of the measured value, and 0.65 to 1.1 for eight in ten. About a quarter of those were measured as diffusivities, which we multiplied by our own heat capacities. For 19 oxide and nitride films the median was 0.8 too, but that range was 0.5 to 1.6, and it predicted the changes between one laboratory's films no better than assuming none. In–Zn and In–Ga–Zn oxides read 0.45 to 0.75, and no oxide of Hf or Zr could be checked. Other temperatures are nearly unchecked, and the cold values can be much lower still, as Si₃N₄'s was at 100 K.", "at_300_k_w_per_m_k": 0.908, "along_x_y_and_z_at_300_k_w_per_m_k": [0.935, 0.801, 0.989], "by_temperature_w_per_m_k": {"100 K": 0.418, "150 K": 0.599, "200 K": 0.734, "250 K": 0.834, "300 K": 0.908, "400 K": 1.01, "500 K": 1.06, "600 K": 1.1}}, "dielectric_response": {"method": "Perturbation theory in r²SCAN+rVV10 by our DFT code, on a shifted 2×2×2 mesh, with the ions' part from the harmonic modes at Γ. One soft mode can dominate that part in a cell.", "known_error": "These weren't themselves checked against measurements. In 356 oxide cells both constants were a median 2% above those of a method in VASP, whose static constant erred by about 25% against measured oxides. That one was 1.6 to 1.8 times too high for five of nine films with much La or Zr, and only 0.4 to 0.6 of the four highest measured constants, those of Nb₂O₅, SrTa₂O₆, LaLuO₃ and a bismuth borate.", "electronic_dielectric_constant": 4.19, "static_dielectric_constant": 16.8, "mean_born_charges_e": {"Hf": 5.11, "O": -2.31, "Si": 3.9, "Ti": 4.76}}, "run_times": ["r²SCAN+rVV10 relaxation, perturbation theory with a field and Allen–Feldman sums in our DFT code (99 atoms): 572 s on 16 vCPUs (AMD EPYC)."]}